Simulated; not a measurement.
{"formula": "LiYCl4", "space_group": "I4_1/a", "property": "electric field gradients and quadrupole couplings", "method": {"name": "r²SCAN", "program": "dft", "known_error": "In our tests on 74 crystals, 83 quadrupole couplings of various elements lay typically 10% from the measured ones, and within 25% four times in five, though small ones can be far off."}, "notes": ["The gradients are for atoms at rest. Vzz is the tensor's principal value of largest size. A coupling is the size of eQVzz/h, for the isotope's tabulated quadrupole moment Q (Stone, IAEA, INDC(NDS)-0833, 2021).", "The remaining notes are on the crystal's structure and ground state.", "The gap of a halide in r²SCAN is typically 25 to 35% too narrow, by our tests."], "values": {"sites": {"Li": {"Vzz_1e21_V_per_m2": 0.095, "asymmetry": 0.0, "isotope": "7Li", "quadrupole_coupling_size_MHz": 0.092, "highest_NQR_line_MHz": 0.046}, "Y": {"Vzz_1e21_V_per_m2": 0.27, "asymmetry": 0.0}, "Cl": {"Vzz_1e21_V_per_m2": -6.55, "asymmetry": 0.58, "Vzz_axis": "at 77° to its shortest bond (to Li)", "isotope": "35Cl", "quadrupole_coupling_size_MHz": 12.9, "highest_NQR_line_MHz": 6.82}}}, "structure": {"origin_choice": 2, "cell": {"a": 6.427, "c": 13.097}, "sites": [["Li", "4a", 0, 0.25, 0.125], ["Y", "4b", 0, 0.25, 0.625], ["Cl", "16f", 0.1717, 0.034, 0.7958]], "relaxed_in": "r²SCAN", "starting_structure": "a calculated one from the Open Quantum Materials Database"}, "ground_state": {"method": "r²SCAN", "program": "dft", "energy_above_hull_meV_per_atom": 10, "magnetic_order": "none"}, "notes_on_the_results": {"notes": ["By Löwdin's projections, Cl's p orbital along the axis of Vzz holds 1.92 electrons, and the two across it 1.82 each on average. These counts move charge from anions to cations, so they compare only between sites with like neighbours, and to about 0.03 electron. In our tests an imbalance of under 0.2 electron followed the gradient poorly.", "The remaining notes are on the crystal's structure and ground state.", "An estimate puts this formula's other structure higher. It rests on a stored DFT result in the DFT code's r²SCAN+rVV10, shifted by a fit to the scale of the DFT code's r²SCAN. Only the shift depends on a structure that a learned potential relaxed."]}, "run_times": {"this_property": ["r²SCAN single point with electric field gradients (12 atoms, 128 k-points): 12 s on 4 vCPUs (Intel Xeon).", "r²SCAN single point (12 atoms, 128 k-points): 12 s on 4 vCPUs (Intel Xeon).", "Together these used 96 vCPU-seconds."]}}